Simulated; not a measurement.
{"formula": "Ir3ZnGa2", "space_group": "P4/mmm", "property": "a calculation that gave no result", "of": {"calculation": "a search for hops in a learned potential", "settings": {"ion": "Ir", "by": "vacancy"}}, "method": {"name": "a search for hops in a learned potential, for the crystal as relaxed in r²SCAN", "program": "UPET 0.3.1, and the DFT code"}, "structure": {"cell": {"a": 3.014, "c": 9.039}, "sites": [["Ir", "1a", 0, 0, 0], ["Ir", "2g", 0, 0, 0.3298], ["Zn", "1d", 0.5, 0.5, 0.5], ["Ga", "2h", 0.5, 0.5, 0.1711]], "relaxed_in": "r²SCAN", "starting_structure": "a calculated one from the Alexandria database"}, "ground_state": {"method": "r²SCAN", "program": "dft", "energy_above_hull_meV_per_atom": 6, "magnetic_order": "none"}, "notes_on_the_results": {"notes": ["No barrier is given for Ir by vacancies, since the lowest path that was found between Ir's own sites needs a hop of 3.01 Å, while Ga's lie 2.57 Å from them, so that a cycle of jumps through those, which isn't tried, may be lower. So DFT had no sound path to calculate. The search ran in the learned potential PET-MAD, in a supercell of 48 atoms that repeats every 8.5 Å, with the crystal's lattice held. The vacancy and its saddles were then relaxed again in a cell of 192 atoms (15.1 Å), whose energies are given. The vacancy is lowest at Ir2. It is 0.09 eV higher at Ir1. Energies are counted from the vacancy's lowest form. The vacancy's lowest hops are one from Ir1 to Ir1, of 3.01 Å along a, with its saddle at 3.06 eV; one from Ir2 to Ir1, of 2.98 Å along c, at 3.36 eV; one from Ir2 to Ir2, of 3.08 Å along c, at 3.44 eV; one from Ir2 to Ir2, of 3.01 Å along a, at 3.45 eV. Of 8 candidate hops, 4 were followed to a saddle. The search dropped 4 of the 8 beforehand, for lying over about 5 eV halfway or for sliding to another resting place. As the potential relaxes them, without DFT, the hops that it followed to a saddle cross the crystal in the ab plane at 3.06 eV, which fails a check and may be far off. That figure doesn't count as a value. Every barrier, place, length and energy here, but the perfect crystal's, comes from structures that the learned potential relaxed and DFT didn't. Within one search, any second potential only recalculates the energies, with no atom moved, and its figures aren't given here."]}, "run_times": {"this_calculation": ["The learned potential PET-MAD, relaxations and nudged elastic bands for a vacancy's hops, then single points of the smaller cell in PET-OMat (47 atoms, at least 4 paths, minima and saddles relaxed again with 191 atoms): 7.2 min on 16 vCPUs (Intel Xeon)."]}}